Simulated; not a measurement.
{"material": "amorphous SiO₂/largely crystalline HfO₂ with an oxide layer of 50% Al and 50% Mg, at 3.6×10¹⁴ cations/cm²", "family": "thinner and thicker dipole layers between amorphous silica and largely crystalline hafnia", "design": {"dopant": "Mg", "codopant": "Al", "share": 50, "cations": 4}, "added_cations_1e14_per_cm2": {"Al": 1.81, "Mg": 1.81}, "method": "Learned potentials made this structure. NEP89 quenched the two films, and PET-MAD relaxed them, and then, with every mass set to 25 u, melted the middle of the stack at 5000 K, held it at 3200 K for 4.5 ps, cooled it to 1400 K in 9 ps and then to 100 K, and relaxed it. r²SCAN at 500 eV (PAW, Γ point, dipole correction) then relaxed it for up to 12 steps, towards 0.12 eV/Å. Atoms tagged 0 stayed where the potentials put them, and those tagged 2 moved as one body. The undoped stacks' and crystalline oxides' values were calculated beforehand in the DFT code, with the same PAW files. A threshold shift is the vacuum step of a blank, which is the same stack with a layer of HfO₂, less this stack's. The blank's layer has as many cations as this one. What HSE06 adds to the blank is taken from a blank with eight. No cell was tested for whether bonds still join the silica to the hafnia.", "check_against_measurements": "At this dose the method failed its check. With La, Al and Y, mean shifts from the blank were 0.165 V off, where predicting no shift gives 0.166, though the three came out in the measured order. From the stack with no layer, which wasn't the check's zero, they were 0.05 V off. The measured values were interpolated or scaled from other doses, and the other elements and quantities are unchecked at this one. Measured with Al alone, in other stacks: +40 mV for each 10¹⁴/cm² (Suarez-Segovia et al., IEEE Electron Device Letters), and +0.12 V for 0.56 nm of its oxide (Zheng et al., IEEE Transactions on Electron Devices, 2022). Measured with Mg alone, in other stacks: −0.2 V (Ritzenthaler et al., ICICDT 2015) and −0.5 V (Sato et al., VLSI Symposium 2008), both at unknown doses.", "limits": "There is no silicon channel, gate metal or fixed charge, and the layer was put at the interface by hand. The potentials have no explicit long-range electrostatics. PET-MAD's energies favour large dipoles more than r²SCAN's do, so it probably exaggerates differences between layers. The slab's free faces can set its gap. The melt's height is fixed by an assumed volume for each oxide, which the added thickness mostly repeats.", "note": "This is one small glass. Its step scatters from glass to glass by 0.6 to 1.2 V, depending on the layer, so only the mean of many is a prediction. A state's shares are as the DFT code divides it among the atoms, and another division would give other shares.", "zero_of_the_shifts": "The blank only adds HfO₂ to HfO₂, which should shift nothing, yet its vacuum step lies 0.21 ± 0.05 V from that of the stack with no layer, for an unknown cause. So the zero of these shifts is unsure by about that much, and those from the blank were mostly more negative than the measured ones. This layer's mean shift is negative from the blank and positive from the stack with no layer, so the calculation doesn't show which way it moves a threshold.", "threshold_shift_of_all_cells_V": {"mean": -0.054, "standard_error": 0.075, "cells": 126, "mean_from_the_stack_with_no_layer": 0.156}, "r2SCAN": {"vacuum_step_hafnia_less_silica_eV": -1.944, "slab_gap_eV": 4.082, "highest_filled_state_shares": {"O": 0.96, "Si": 0.01, "Hf": 0.03, "Al": 0.0, "Mg": 0.0}, "lowest_empty_state_shares": {"O": 0.39, "Si": 0.0, "Hf": 0.6, "Al": 0.0, "Mg": 0.0}, "threshold_shift_V": 0.212, "largest_force_left_eV_per_angstrom": 0.064, "dopants": {"Al": {"effective_coordination_number": 4.26, "oxygen_bond_angstrom": 1.807, "share_of_its_oxygens_on_Si": 0.56, "share_of_its_oxygens_on_Hf": 0.56}, "Mg": {"effective_coordination_number": 4.44, "oxygen_bond_angstrom": 2.062, "share_of_its_oxygens_on_Si": 0.11, "share_of_its_oxygens_on_Hf": 0.89}}, "Si_O_Si_bridges": 41, "oxygens_on_one_Si": 15, "O_O_bonds": 0}, "structure_from_the_learned_potentials": {"cell_angstrom": [10.5, 10.5, 27.0], "elements": "O O O O Si O O Si Si Si O O Si O O O O Si Si O O O O O Si Si O Si O O O O O Si Si Si O Si Si Si Si O O O O O O Si O O O O O O O O O O Si Si Si O O Si O O Si O O O Si O O O O O Hf O O Hf O O O O Hf O O O O O O O Hf O Hf O Hf O O Hf O O Hf Hf Hf Hf O Hf Hf O O Hf O O Hf O O O O O O Hf Hf O Hf O O O O O Hf Hf Hf O O Hf O Hf O O Hf O O O O Al O O Al Mg O O Mg", "tags": "101101000001100010010001011001010111111110001101100101011110111010010001211112222122122111112211122211121112211212122121211121121212222212211222111111111", "positions_angstrom": [[0.278, 5.484, 10.17], [8.428, 9.501, 7.24], [1.058, 2.527, 9.573], [1.18, 6.214, 12.518], [6.46, 1.243, 5.764], [7.383, 7.135, 13.28], [7.334, 5.438, 5.481], [0.918, 10.482, 6.278], [5.293, 10.36, 8.009], [8.407, 6.592, 5.939], [3.147, 2.494, 5.847], [8.679, 4.851, 14.548], [5.931, 7.806, 12.799], [2.041, 4.934, 5.817], [6.105, 4.55, 7.731], [6.341, 0.931, 7.356], [5.276, 10.205, 9.624], [0.314, 2.493, 8.091], [7.405, 8.448, 7.936], [2.019, 10.108, 10.074], [0.814, 1.424, 7.001], [8.409, 8.034, 5.109], [5.873, 8.886, 7.547], [4.987, 5.495, 9.667], [0.693, 5.272, 6.685], [6.629, 9.697, 10.398], [8.122, 2.204, 15.978], [3.574, 0.929, 5.892], [9.287, 2.164, 8.484], [5.01, 2.881, 9.757], [3.861, 0.274, 7.368], [2.204, 9.81, 12.848], [2.281, 0.068, 5.38], [0.796, 9.523, 9.148], [2.288, 6.044, 17.92], [0.126, 5.276, 11.761], [3.72, 4.493, 11.708], [1.253, 6.562, 9.477], [8.94, 1.157, 9.732], [7.998, 5.586, 13.293], [2.231, 0.279, 11.571], [7.872, 6.982, 7.431], [10.147, 10.115, 5.33], [5.003, 0.852, 5.094], [6.303, 9.128, 11.878], [0.577, 8.018, 9.659], [0.218, 3.897, 7.35], [5.427, 4.076, 13.695], [5.361, 2.663, 12.866], [9.927, 5.966, 5.914], [1.153, 6.205, 7.913], [4.842, 6.912, 11.916], [7.592, 0.254, 5.104], [5.612, 0.604, 14.947], [3.555, 4.084, 7.858], [7.55, 0.531, 10.24], [2.724, 6.55, 10.184], [6.605, 4.821, 12.898], [0.362, 2.466, 11.076], [6.264, 4.364, 6.099], [4.045, 5.888, 10.897], [9.992, 10.416, 9.558], [9.07, 5.526, 12.083], [4.898, 4.13, 8.771], [9.28, 2.182, 10.952], [6.743, 2.852, 5.649], [3.355, 4.049, 6.232], [0.608, 3.729, 12.021], [0.94, 9.397, 7.482], [4.732, 4.597, 5.544], [8.635, 9.6, 5.631], [7.419, 8.539, 9.556], [4.554, 9.607, 20.091], [2.531, 7.748, 14.636], [0.77, 5.707, 17.522], [3.568, 2.61, 16.449], [9.485, 8.232, 15.786], [7.323, 0.861, 21.85], [2.025, 9.606, 19.884], [0.783, 2.608, 21.473], [7.322, 7.863, 21.862], [3.161, 4.62, 18.252], [7.322, 4.356, 21.857], [4.879, 4.362, 21.899], [7.118, 9.803, 17.792], [4.879, 7.856, 21.902], [4.558, 2.61, 20.086], [7.897, 7.95, 18.244], [8.413, 9.844, 16.208], [8.765, 6.454, 16.402], [0.186, 2.904, 16.754], [0.428, 8.554, 16.984], [6.028, 2.608, 21.479], [9.801, 9.607, 20.093], [2.321, 5.877, 14.068], [5.978, 4.218, 17.83], [7.293, 2.669, 17.79], [4.881, 0.86, 21.902], [7.274, 6.116, 19.901], [6.026, 9.607, 21.482], [5.201, 8.138, 14.202], [2.909, 7.645, 18.165], [4.391, 0.74, 16.504], [0.777, 6.108, 21.475], [10.028, 4.73, 16.217], [1.882, 9.609, 17.82], [0.697, 0.672, 17.871], [3.44, 7.858, 20.37], [6.022, 6.109, 21.482], [8.486, 0.925, 18.265], [8.532, 4.389, 18.102], [8.687, 7.86, 20.384], [8.385, 0.794, 13.496], [7.272, 9.609, 19.897], [4.287, 7.86, 15.908], [4.557, 6.11, 20.082], [10.135, 4.362, 21.904], [10.452, 8.63, 14.128], [2.076, 7.861, 21.848], [5.334, 9.218, 17.038], [9.803, 6.111, 20.089], [6.974, 1.759, 14.288], [9.89, 1.077, 16.434], [3.247, 0.679, 18.26], [3.443, 4.359, 20.367], [2.946, 9.747, 15.986], [5.969, 1.137, 17.716], [2.029, 2.61, 19.884], [5.649, 6.421, 16.575], [2.076, 4.355, 21.842], [4.468, 4.433, 16.501], [3.444, 0.858, 20.368], [8.69, 4.36, 20.382], [10.136, 0.859, 21.902], [9.805, 2.612, 20.09], [0.781, 9.606, 21.474], [4.149, 4.896, 14.296], [8.693, 0.859, 20.379], [2.076, 0.856, 21.838], [0.966, 4.877, 14.922], [7.266, 6.062, 17.732], [2.026, 6.114, 19.889], [10.134, 7.856, 21.906], [7.278, 2.614, 19.895], [3.104, 6.025, 16.326], [1.679, 9.342, 14.472], [5.972, 3.562, 15.16], [0.801, 1.104, 11.885], [4.326, 2.798, 11.363], [10.12, 0.074, 13.264], [0.59, 0.358, 15.01], [3.342, 1.407, 11.514], [1.904, 2.41, 17.834]]}, "structure_after_r2SCAN": {"cell_angstrom": [10.5, 10.5, 27.0], "elements": "O O O O Si O O Si Si Si O O Si O O O O Si Si O O O O O Si Si O Si O O O O O Si Si Si O Si Si Si Si O O O O O O Si O O O O O O O O O O Si Si Si O O Si O O Si O O O Si O O O O O Hf O O Hf O O O O Hf O O O O O O O Hf O Hf O Hf O O Hf O O Hf Hf Hf Hf O Hf Hf O O Hf O O Hf O O O O O O Hf Hf O Hf O O O O O Hf Hf Hf O O Hf O Hf O O Hf O O O O Al O O Al Mg O O Mg", "tags": "101101000001100010010001011001010111111110001101100101011110111010010001211112222122122111112211122211121112211212122121211121121212222212211222111111111", "positions_angstrom": [[0.238, 5.474, 10.117], [8.428, 9.501, 7.24], [1.054, 2.56, 9.57], [1.09, 6.308, 12.419], [6.46, 1.243, 5.764], [7.3, 7.155, 13.25], [7.334, 5.438, 5.481], [0.918, 10.482, 6.278], [5.293, 10.36, 8.009], [8.407, 6.592, 5.939], [3.147, 2.494, 5.847], [8.566, 4.829, 14.434], [5.866, 7.847, 12.752], [2.041, 4.934, 5.817], [6.105, 4.55, 7.731], [6.341, 0.931, 7.356], [5.263, 10.212, 9.62], [0.314, 2.493, 8.091], [7.405, 8.448, 7.936], [1.998, 10.129, 10.022], [0.814, 1.424, 7.001], [8.409, 8.034, 5.109], [5.873, 8.886, 7.547], [4.973, 5.511, 9.646], [0.693, 5.272, 6.685], [6.622, 9.715, 10.381], [8.046, 2.309, 15.826], [3.574, 0.929, 5.892], [9.287, 2.164, 8.484], [5.029, 2.885, 9.747], [3.861, 0.274, 7.368], [2.22, 9.837, 12.765], [2.281, 0.068, 5.38], [0.767, 9.52, 9.133], [2.175, 6.151, 17.747], [0.058, 5.315, 11.704], [3.671, 4.522, 11.656], [1.216, 6.572, 9.463], [8.931, 1.165, 9.725], [7.914, 5.613, 13.194], [2.214, 0.311, 11.504], [7.872, 6.982, 7.431], [10.147, 10.115, 5.33], [5.003, 0.852, 5.094], [6.281, 9.161, 11.858], [0.536, 8.023, 9.654], [0.218, 3.897, 7.35], [5.349, 4.156, 13.598], [5.296, 2.72, 12.808], [9.927, 5.966, 5.914], [1.153, 6.205, 7.913], [4.779, 6.957, 11.874], [7.592, 0.254, 5.104], [5.586, 0.7, 14.839], [3.555, 4.084, 7.858], [7.538, 0.55, 10.233], [2.69, 6.575, 10.152], [6.528, 4.858, 12.766], [0.343, 2.51, 11.059], [6.264, 4.364, 6.099], [4.009, 5.917, 10.848], [9.97, 10.414, 9.561], [9.002, 5.583, 12.005], [4.898, 4.13, 8.771], [9.266, 2.201, 10.939], [6.743, 2.852, 5.649], [3.355, 4.049, 6.232], [0.546, 3.778, 12.015], [0.94, 9.397, 7.482], [4.732, 4.597, 5.544], [8.635, 9.6, 5.631], [7.416, 8.551, 9.557], [4.446, 9.728, 19.906], [2.421, 7.832, 14.542], [0.654, 5.825, 17.367], [3.471, 2.719, 16.276], [9.382, 8.328, 15.605], [7.215, 0.981, 21.666], [1.917, 9.726, 19.7], [0.675, 2.728, 21.288], [7.214, 7.984, 21.677], [3.05, 4.731, 18.09], [7.214, 4.476, 21.672], [4.771, 4.482, 21.714], [7.017, 9.919, 17.611], [4.771, 7.976, 21.717], [4.45, 2.73, 19.901], [7.817, 8.064, 18.058], [8.32, 9.942, 16.04], [8.661, 6.549, 16.204], [0.107, 2.992, 16.577], [0.349, 8.659, 16.777], [5.92, 2.728, 21.294], [9.693, 9.727, 19.909], [2.245, 5.969, 13.952], [5.881, 4.336, 17.704], [7.176, 2.784, 17.611], [4.773, 0.98, 21.717], [7.166, 6.236, 19.716], [5.918, 9.728, 21.298], [5.126, 8.22, 14.132], [2.815, 7.75, 17.977], [4.301, 0.855, 16.336], [0.669, 6.228, 21.29], [9.923, 4.807, 16.072], [1.769, 9.733, 17.643], [0.576, 0.774, 17.715], [3.332, 7.978, 20.185], [5.914, 6.229, 21.298], [8.382, 1.042, 18.087], [8.441, 4.494, 17.922], [8.579, 7.98, 20.199], [8.328, 0.876, 13.393], [7.164, 9.73, 19.712], [4.167, 7.961, 15.811], [4.448, 6.23, 19.898], [10.027, 4.482, 21.719], [10.355, 8.716, 13.958], [1.968, 7.981, 21.664], [5.22, 9.339, 16.91], [9.695, 6.232, 19.904], [6.92, 1.86, 14.14], [9.786, 1.175, 16.262], [3.141, 0.802, 18.084], [3.334, 4.479, 20.182], [2.852, 9.867, 15.833], [5.866, 1.254, 17.561], [1.921, 2.731, 19.7], [5.536, 6.533, 16.458], [1.968, 4.475, 21.657], [4.38, 4.536, 16.37], [3.336, 0.978, 20.183], [8.582, 4.48, 20.197], [10.028, 0.98, 21.717], [9.697, 2.732, 19.905], [0.673, 9.726, 21.29], [4.082, 4.989, 14.193], [8.585, 0.979, 20.194], [1.968, 0.976, 21.654], [0.861, 5.005, 14.789], [7.179, 6.177, 17.551], [1.918, 6.235, 19.704], [10.026, 7.976, 21.721], [7.17, 2.734, 19.711], [2.998, 6.107, 16.176], [1.586, 9.423, 14.353], [5.907, 3.669, 15.07], [0.796, 1.146, 11.846], [4.281, 2.829, 11.311], [10.031, 0.124, 13.123], [0.505, 0.432, 14.868], [3.315, 1.44, 11.448], [1.805, 2.505, 17.65]]}, "run_times": ["melt and quench of 2 cells with the learned potential PET-MAD, 64 runs (153 atoms): 1,910 to 5,342 s each on 4 vCPUs (AMD EPYC, Intel Xeon).", "r²SCAN relaxation, 128 runs (153 atoms): 105 to 599 s each on 16 vCPUs (AMD EPYC, Intel Xeon).", "HSE06 single point, 3 runs (153 atoms): 315 to 392 s each on 16 vCPUs (AMD EPYC)."]}